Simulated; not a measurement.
{"formula": "K2TiO2Se", "space_group": "C2/c", "property": "electric field gradients and quadrupole couplings", "method": {"name": "r²SCAN", "program": "dft", "known_error": "In our tests on 74 crystals, 83 quadrupole couplings of various elements lay typically 10% from the measured ones, and within 25% four times in five, though small ones can be far off."}, "notes": ["The gradients are for atoms at rest. Vzz is the tensor's principal value of largest size. A coupling is the size of eQVzz/h, for the isotope's tabulated quadrupole moment Q (Stone, IAEA, INDC(NDS)-0833, 2021).", "The remaining notes are on the crystal's structure and ground state.", "The gap in r²SCAN is typically 20 to 30% too narrow, by our tests."], "caution": "Some of these results are doubtful; see the notes after them.", "structure": {"cell": {"a": 10.254, "b": 8.786, "c": 5.478, "beta": 90.45}, "sites": [["K", "8f", 0.1793, 0.1556, 0.2609], ["Ti", "4e", 0, 0.5537, 0.25], ["O", "8f", 0.1181, 0.4657, 0.4652], ["Se", "4e", 0, 0.8328, 0.25]], "relaxed_in": "r²SCAN", "starting_structure": "a calculated one from the Open Quantum Materials Database"}, "values": {"sites": {"K": {"Vzz_1e21_V_per_m2": 1.1, "asymmetry": 0.81, "isotope": "39K", "quadrupole_coupling_size_MHz": 1.61, "highest_NQR_line_MHz": 0.887}, "Ti": {"Vzz_1e21_V_per_m2": 6.05, "asymmetry": 0.71, "Vzz_axis": "along b", "isotope": "49Ti", "quadrupole_coupling_size_MHz": 36.1, "highest_NQR_line_MHz": 7.33}, "O": {"Vzz_1e21_V_per_m2": 0.93, "asymmetry": 0.56, "isotope": "17O", "quadrupole_coupling_size_MHz": 0.576, "highest_NQR_line_MHz": 0.164}, "Se": {"Vzz_1e21_V_per_m2": -8.53, "asymmetry": 0.55}}}, "ground_state": {"method": "r²SCAN", "program": "dft", "energy_above_hull_meV_per_atom": 20, "magnetic_order": "none"}, "notes_on_the_results": {"notes": ["Where the asymmetry is near 1, Vzz's sign and axis say little."]}, "run_times": {"this_property": ["r²SCAN single point with electric field gradients (12 atoms, 180 k-points): 18 s on 4 vCPUs (AMD EPYC)."]}}